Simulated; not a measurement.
{"title": "A matched pair for the selective deposition of Mo: MoCl₅, with OctPO₃H₂ as the inhibitor, on TiN(100) and on Al₂O₃", "precursor": "MoCl₅ [molybdenum pentachloride]", "inhibitor": "OctPO₃H₂ [octylphosphonic acid]", "co-reactant": "H₂ [hydrogen]", "series": ["Selective deposition: MoCl₅ [molybdenum pentachloride], after each inhibitor, on two surfaces. The first is bare TiN(100), and the second is amorphous Al₂O₃ with 7.2 OH per nm²"], "method": "Plane-wave PAW DFT, on periodic slabs. Learned potentials quenched any glass and proposed the poses and paths, and r²SCAN+rVV10 refined the lowest, so it gives the structures, bond lengths and charges. The other functionals' energies are single points on those structures, with hybrids only where the slab has a gap. A lower pose or path may exist, and only a few sorts of first reaction were searched. On a layer those were up to three sorts at what is left of the surface, and one attack on the inhibitor.", "known_errors": "Such calculations failed our test of whether they predict a measured selectivity. A kinetic rule, which we fixed beforehand, turned their energies into a call of growth on one surface, on the other, or with no selectivity. It was right for 22 of 50 published cases (44%), where always saying “no selectivity” is right for 25. Of the 25 selective cases it got 6 and had 3 backwards, and it called 9 of the other 25 selective. Where all the functionals agreed it was right for 19 of 38. On 24 further cases it got 11, as does that same guess. This tests the slabs, the energies and that rule together, and says nothing of any one energy's accuracy. The simpler comparisons of rates that are given here weren't tested themselves, and neither they nor the methods' agreement should be read as a forecast of whether or where a film grows. Each surface is one small, ideal patch, which is taken to stay as it is. A rate is that of the most reactive site that was found, however scarce, so a face with few such sites can seem as reactive as one with many. Steps, grain boundaries, dirt, later reactions, the precursor's decomposition in the gas and the growth of nuclei are left out, so a ratio of first steps' rates isn't a film's selectivity. This method's transition states missed our check against measurements: r²SCAN+rVV10 put 18 of 19, mostly of small molecules on silicon and metals, lower against the gas than experiments do, and was off by 0.38 eV on average (76% of their mean size, or 3.7 decades in a rate at 250 °C), and rev-vdW-DF2 by 0.30 eV (59%). A second check judged r²SCAN+rVV10's mean errors by pass marks that we fixed beforehand. Its measurements are mostly of small molecules, and its desorptions mostly of weakly bound ones, near 200 K. The 55 free-energy barriers to desorption from metals were 22% off, mostly too high, which passes, but is no better than guessing one value for all (rev-vdW-DF2 was 30% off, mostly too low, and misses). Without Au and Ag r²SCAN+rVV10's error is 32%, which would miss. The 31 on bare oxides and graphite were 18% off, which passes (rev-vdW-DF2 was 29% off, and misses). The 20 prefactors of desorption were 1.5 decades off, mostly too high, which only just passes, but is no better than guessing one value for all. The 16 free-energy barriers to a first reaction on metals were 26% off, mostly too low, which misses (rev-vdW-DF2 was 26% off, mostly too low, and misses). The 14 free-energy barriers to a layer's decomposition on metals were 51% off, mostly too high, which misses, and is no better than guessing one value for all (rev-vdW-DF2 was 50% off, and misses). The worst was four times too high, in a perfect layer that left its fragments no free site, and 3 more layers gave no value. The 10 chances that a precursor reacts at a collision were 4.2 decades off, too high in 8, which misses, and is no better than guessing one value for all (rev-vdW-DF2 was 4.0 decades off, too high in 8, and misses). About half of those references are our estimates from the dose that saturates a face, whereas the calculation is for its best site. The 12 chances that H₂ or CH₄ reacts at a collision with a metal were 1.6 decades off, too high in 12, which passes (rev-vdW-DF2 was 1.0 decades off, too high in 10, and passes). The 43 full layers' densities were 27% off, which misses. On metals the outcome was right for 42 of 43 molecules that react on heating, and 18 of 27 that leave whole, which misses. Another 5 of its slowest cases hadn't ended. No rate was checked for a precursor of Mo, Ru or Hf, on a native oxide, or for any precursor on a layer. The Al₂O₃ slab isn't in its lowest form. The values here count from the slab as it was prepared, unless they say otherwise.", "definitions": "Energies are electronic ones, in eV, with no zero-point term. A binding energy, a top and a reaction energy count from the surface and the molecule apart, and are negative where they lie lower. A reaction's top is its highest saddle, or what stands in for one, and its products may lie higher still. Its barrier is that top above the whole molecule's bound state, as it's given. No barrier was searched between that state and the gas or a path's start, so the desorption barrier is taken as the binding's size. A reaction's values are those of the site where its path was followed, and its product may lie lower at another. A table of the fastest reaction's rates takes each method's own fastest at each temperature. But on a layer each reaction's way in from the gas was followed too, and gives the top where it's the harder step. A layer's loss counts from the intact layer, with any co-reactant apart. It's that of one of the better-held molecules, so a weaker one may go sooner, and the last ones later. A method that has no value for it is given r²SCAN+rVV10's in the fates. Those and the uptakes are a freshly dosed layer's, before any co-reactant. A star marks what is bound to the surface, and ·H a molecule or ligand that has taken up a hydrogen.", "rates": {"about": "Rates are by transition-state theory, from each named method's energies on r²SCAN+rVV10's structures, with a value for each temperature. The spread is the range of the methods' logarithms. rev-vdW-DF2 and optB88-vdW are close kin, so their agreement shows little. Gases are ideal, with their translation, rigid rotation, symmetry number and spin. Calculated vibrations are r²SCAN+rVV10's harmonic ones, of the whole molecule and of the surface's light atoms that it engages. A small imaginary one counts as real, and any under 50 cm⁻¹ is raised to that. Vibrations from the clean face are r²SCAN+rVV10's harmonic ones for the same sort of state without the inhibitor, so they leave out any entropy that crowding takes. Estimated vibrations come from a rule of ours, which turns a gas's rigid motions into soft vibrations and is fitted to calculated ones, so their prefactors are only typical ones. On 919 calculated states, most of them outside that fit, it misses the free energy's thermal part by 12% on average (about 13-fold in a rate at 280 °C), and by far more with bulky ligands, so it's shifted to match a like calculated state where there is one. Every site is taken to cover 0.2 nm², to match the calculated one, to ignore its neighbours and to trap each molecule that strikes it while it's empty. Desorption follows from that by detailed balance. “At once” marks a constant over kT/h, about 10¹³ s⁻¹, where this theory fails and no spread is given. A reaction's rate is how fast an unreacted site is converted for good, if that were its only reaction. A product can fall back until its by-product leaves, or until a further step uses it up, which is assumed to take a second. Only the time that a site spends unreacted is counted, so a rate can exceed that step's. A reaction with no barrier, whose product lies below the bound molecule, is taken straight from the gas, with no wait as that molecule, so its rate is an upper limit. A layer's group that leaves as a molecule counts as lost only once it's in the gas. An H atom that splits off an arriving molecule on a metal is assumed not to return. The rate includes the wait for a molecule, so it can't exceed the collisions, and methods that all reach that limit may still differ on the barrier. Tunnelling, other conformers and a weakly bound molecule's free gliding are left out, so the spread isn't the whole error. These are single steps on an ideal face, and not rates of growth.", "celsius": [250, 400, 550], "pressures_Pa": {"inhibitor": 100, "co-reactant": 100}}, "surfaces": {"TiN(100)": {"is": "bare TiN(100)", "work_function_eV": {"r²SCAN+rVV10": 2.79}}, "Al₂O₃": {"is": "amorphous Al₂O₃ with 7.2 OH per nm²", "note": "This is one patch of 1.1 nm² of one glass, whose sites differ from each other and from other patches'.", "its_form_here": "These are the values of another form of the surface, 0.15 eV below the prepared one in r²SCAN+rVV10, to which it relaxed once a molecule was taken off.", "slab's_band_edges_from_the_vacuum_eV": {"r²SCAN+rVV10": {"highest_filled": -6.02, "lowest_empty": -1.62}, "HSE06-D3(BJ)": {"highest_filled": -6.81, "lowest_empty": -1.44}}}}, "precursor_on_the_clean_surfaces": {"TiN(100)": {"cell": "1.16 nm², 104 atoms before the gas, 3×3 k-points and 510 eV", "whole_molecule": {"held_by": "4 bonds between its Cl and the face's Ti and 1 bond between its Mo and the face's N", "shortest_distances_Å": {"its Cl to the face's Ti": 2.42, "its Mo to the face's N": 2.23}, "its_most_stretched_bond": "Mo–Cl, by 10%", "bader_charge_of_the_bound_molecule_e": -1.43, "binding_energy_eV": {"r²SCAN+rVV10": -6.57, "rev-vdW-DF2": -5.69, "optB88-vdW": -5.89, "spread": "0.88 eV (13%)"}, "vibrations": "calculated", "desorption": {"log10_prefactor_per_second_at_400_C": 18.9, "log10_rate_constant_per_second": {"r²SCAN+rVV10": [-43.1, -29.3, -20.5], "rev-vdW-DF2": [-34.6, -22.7, -15.1], "optB88-vdW": [-36.6, -24.2, -16.4], "spread": [8.5, 6.6, 5.4]}}}, "fastest_reaction_by_r²SCAN+rVV10_at_400_C": {"equation": "MoCl₅ → MoCl₄* + Cl*", "doubts": ["Some of these results are doubtful; see the notes after them."], "sort": "scission of its Mo–Cl bond", "lengths_at_its_top_Å": {"Mo–Cl, parting": 3.46}, "bader_charge_of_the_gas's_atoms_at_its_end_e": -1.78, "reaction_energy_eV": {"r²SCAN+rVV10": -6.79, "rev-vdW-DF2": -5.97, "optB88-vdW": -6.19, "spread": "0.82 eV (12%)"}, "vibrations": "calculated", "log10_prefactor_per_second_at_400_C": 12.8, "notes_on_the_results": {"doubts": ["By r²SCAN+rVV10 at 400 °C its product mostly falls back, so its rate rests on the assumed further step, and would be higher if that is quicker."]}}}}, "inhibitor_on_the_clean_surfaces": {"TiN(100)": {"cell": "1.78 nm², 160 atoms before the gas, 3×3 k-points and 540 eV", "doubts": ["Some of these results are doubtful; see the notes after them."], "whole_molecule": {"held_by": "1 bond between its P and the face's N, 3 bonds between its O and the face's Ti and 1 hydrogen bond between its H and the face's N", "shortest_distances_Å": {"its P to the face's N": 1.66, "its O to the face's Ti": 2.1, "its H to the face's N": 2.38}, "its_most_stretched_bond": "P–O, by 16%", "bader_charge_of_the_bound_molecule_e": -0.1, "binding_energy_eV": {"r²SCAN+rVV10": -2.24, "rev-vdW-DF2": -1.81, "optB88-vdW": -2.08, "spread": "0.43 eV (19%)"}, "vibrations": "calculated", "desorption": {"log10_prefactor_per_second_at_400_C": 22.5, "log10_rate_constant_per_second": {"r²SCAN+rVV10": [1.9, 6.5, 9.4], "rev-vdW-DF2": [6.1, 9.8, 12.1], "optB88-vdW": [3.5, 7.7, 10.4], "spread": [4.2, 3.3, 2.7]}}}, "fastest_reaction_by_r²SCAN+rVV10_at_400_C": {"equation": "OctPO₃H₂ → C₈H₁₈O₃P* + H*, by O–H scission, with the H going to the face's N", "doubts": ["Some of these results are doubtful; see the notes after them."], "sort": "scission of its O–H bond at the face's N", "bader_charge_of_the_gas's_atoms_at_its_end_e": -0.47, "reaction_energy_eV": {"r²SCAN+rVV10": -3.02, "rev-vdW-DF2": -2.54, "optB88-vdW": -2.87, "spread": "0.48 eV (16%)"}, "vibrations": "calculated", "notes_on_the_results": {"doubts": ["No barrier was found on the path to its product, so its rate is an upper limit.", "On its path the molecule comes near its periodic image, so the values include that contact."]}}, "notes_on_the_results": {"doubts": ["The bound molecule comes within 2.5 Å of its periodic image, so its energy includes that contact.", "The bound molecule's P has become five-fold, by a covalent bond to the face's N. The binding includes that addition, and no barrier to it was searched for."]}}, "Al₂O₃": {"cell": "2.22 nm², 222 atoms before the gas, 1×1 k-points and 540 eV", "doubts": ["Some of these results are doubtful; see the notes after them."], "whole_molecule": {"held_by": "1 bond between its O and the face's Al and 2 hydrogen bonds between its H and the face's O", "shortest_distances_Å": {"its O to the face's Al": 1.85, "its H to the face's O": 1.37}, "its_most_stretched_bond": "O–H, by 13%", "bader_charge_of_the_bound_molecule_e": -0.12, "binding_energy_eV": {"r²SCAN+rVV10": -2.93, "rev-vdW-DF2": -2.66, "optB88-vdW": -2.98, "HSE06-D3(BJ)": -2.96, "ωB97M-V": -2.87, "spread": "0.32 eV (11%)"}, "vibrations": "calculated", "desorption": {"log10_prefactor_per_second_at_400_C": 22.6, "log10_rate_constant_per_second": {"r²SCAN+rVV10": [-5.1, 1.1, 5.0], "rev-vdW-DF2": [-2.5, 3.1, 6.7], "optB88-vdW": [-5.6, 0.7, 4.7], "HSE06-D3(BJ)": [-5.4, 0.8, 4.8], "ωB97M-V": [-4.5, 1.6, 5.4], "spread": [3.1, 2.4, 2.0]}}}, "fastest_reaction_by_r²SCAN+rVV10_at_400_C": {"equation": "OH* + OctPO₃H₂ → C₈H₁₈O₃P* + H₂O", "sort": "condensation of its O–H with the face's O–H group", "the_same_with_the_product_settled_to_a_lower_form_which_the_rates_do_not_use_eV": {"r²SCAN+rVV10": -1.42, "rev-vdW-DF2": -1.17, "optB88-vdW": -1.48, "HSE06-D3(BJ)": -1.58, "ωB97M-V": -1.54, "spread": "0.41 eV (29%)"}, "vibrations": "calculated and estimated", "notes_on_the_results": {"doubts": ["No barrier was found on the path to its product."]}}, "other_reactions": [{"equation": "OctPO₃H₂ → C₈H₁₈O₃P* + H*, by O–H scission", "doubts": ["Some of these results are doubtful; see the notes after them."], "r²SCAN+rVV10": {"reaction_energy_eV": -2.74}, "notes_on_the_results": {"doubts": ["At 400 °C its product mostly falls back.", "Its reaction energy is that of a lower form of the product, to which no way was calculated."]}}], "notes_on_the_results": {"doubts": ["One of the face's protons moved to, or well towards, another atom under the bound molecule. The binding includes that, and no barrier to it was searched for."]}}}, "inhibitor_layers": {"TiN(100)": {"form": "a layer of PC₈H₁₈O₃ from OctPO₃H₂, held by O–Ti bonds (OctPO₃H₂ → PC₈H₁₈O₃* + ½ H₂)", "doubts": ["Some of these results are doubtful; see the notes after them."], "molecules_in_the_cell": 9, "molecules_per_nm2": 5.0, "height_Å": 13.1, "bonds_to_the_face": {"O–Ti": {"for_each_molecule": 2.0, "mean_Å": 2.05}}, "share_of_the_face_hidden_from_above": 1.0, "widest_opening_from_above_Å": 0.3, "widest_opening_with_one_missing_Å": 0.0, "energy_of_adding_the_first_eV": {"r²SCAN+rVV10": -3.73, "rev-vdW-DF2": -3.21, "optB88-vdW": -3.6, "spread": "0.52 eV (14%)"}, "loss_by_heat": {"equation": "4 PC₈H₁₈O₃* → P₂C₁₆H₃₄O₅* + PC₈H₁₉O₃* + PC₈H₁₇O₃* + H₂O*", "doubts": ["An acid's layer on a metal may also decompose by C–H scission, which wasn't searched, and so may go far sooner than this.", "Some of these results are doubtful; see the notes after them."], "reaction_energy_eV": {"r²SCAN+rVV10": 1.47, "rev-vdW-DF2": 1.31}, "vibrations": "calculated and estimated", "log10_rate_of_crossing_its_top_per_molecule_per_second": {"r²SCAN+rVV10": [-6.6, -2.2, 0.7], "rev-vdW-DF2": [-3.9, -0.1, 2.4], "optB88-vdW": [-3.5, 0.3, 2.7], "spread": [3.1, 2.5, 2.0]}, "notes_on_the_results": {"doubts": ["By r²SCAN+rVV10 at 400 °C its product mostly falls back, so its rate of crossing is an upper limit on its decomposing by this path.", "A stretch of its way has no located saddle, and a higher one may lie there.", "Its saddle is very loose, or another motion's.", "Bonds other than its own changed too, and the energies include that.", "In 4 PC₈H₁₈O₃* → P₂C₁₆H₃₄O₅* + PC₈H₁₉O₃* + PC₈H₁₇O₃* + H₂O* nothing was followed to the gas. Its products lie where the path ended, which may be far above their lowest places. So the molecule may decompose nearly as fast as it crosses that top."]}}, "loss_by_H₂": {"equation": "C₈H₁₈O₃P* + H₂ → OctPO₃H₂ + H*", "doubts": ["Some of these results are doubtful; see the notes after them."], "note": "In r²SCAN+rVV10 its top is crossed far faster than this, and the rate is set by the escape of what leaves.", "reaction_energy_with_the_by_product_adsorbed_eV": {"r²SCAN+rVV10": 1.14, "rev-vdW-DF2": 1.25, "optB88-vdW": 1.29, "spread": "0.15 eV (13%)"}, "reaction_energy_with_the_by_product_in_the_gas_eV": {"r²SCAN+rVV10": 4.43, "rev-vdW-DF2": 4.13, "optB88-vdW": 4.82, "spread": "0.69 eV (16%)"}, "vibrations": "calculated", "log10_rate_per_molecule_per_second": {"r²SCAN+rVV10": [-29.4, -19.8, -13.8], "rev-vdW-DF2": [-26.4, -17.5, -11.9], "optB88-vdW": [-33.1, -22.7, -16.2], "spread": [6.7, 5.2]}, "notes_on_the_results": {"doubts": ["Its saddle is very loose, or another motion's."]}}, "notes_on_the_results": {"doubts": ["One more molecule wasn't tried, as the search stops at 20 molecules or 440 atoms, so the layer may not be full.", "The program warned of the cell with 8 molecules (density in vacuum).", "The program warned of the cell with 9 molecules (density in vacuum).", "The program warned of the layer with a hole (density in vacuum)."]}}, "Al₂O₃": {"doubts": ["Some of these results are doubtful; see the notes after them."], "molecules_in_the_cell": 5, "molecules_per_nm2": 4.5, "height_Å": 12.2, "bonds_to_the_face": {"O–Al": {"for_each_molecule": 1.0, "mean_Å": 1.86}}, "hydrogen_bonds": {"the face's O–H to its O": {"for_each_molecule": 1.2, "mean_Å": 1.72}, "its O–H to the face's O": {"for_each_molecule": 0.4, "mean_Å": 1.75}}, "share_of_the_face_hidden_from_above": 0.99, "widest_opening_from_above_Å": 0.8, "widest_opening_with_one_missing_Å": 1.6, "face's_protons_left_in_the_cell": {"O–H": 12}, "energy_of_adding_the_first_eV": {"r²SCAN+rVV10": -2.69, "rev-vdW-DF2": -2.44, "optB88-vdW": -2.8, "HSE06-D3(BJ)": -2.7, "ωB97M-V": -2.7, "spread": "0.36 eV (13%)"}, "notes_on_the_results": {"doubts": ["A proton moved as the first molecule relaxed, so that its energy is that of PC₈H₁₈O₃, and not quite its equation's."]}}}, "precursor_on_a_full_layer": {"TiN(100)": {"note": "These take the layer as given, though r²SCAN+rVV10 doesn't show it to stay at 550 °C.", "cell": "1.78 nm², with 430 atoms in the slab and its layer, 2×2 k-points and a cutoff of 540 eV", "doubts": ["Some of these results are doubtful; see the notes after them."], "whole_molecule": {"held_by": "the charge that it has traded with the surface, with no bond or hydrogen bond, going by distances", "shortest_distances_Å": {"its Cl to an inhibitor's H": 2.84}, "height_of_its_Mo_above_the_undisturbed_layer's_highest_heavy_atom_Å": 1.9, "bader_charge_of_the_bound_molecule_e": -0.47, "binding_energy_eV": {"r²SCAN+rVV10": -1.25, "rev-vdW-DF2": -0.87, "optB88-vdW": -1.12, "spread": "0.38 eV (30%)"}, "vibrations": "estimated", "desorption": {"log10_rate_constant_per_second": {"r²SCAN+rVV10": [6.2, 8.6, 10.1], "rev-vdW-DF2": [9.8, 11.4, 12.4], "optB88-vdW": [7.4, 9.5, 10.8], "spread": [3.6, 2.8, 2.3]}}}, "fastest_reaction_by_r²SCAN+rVV10_at_400_C": {"equation": "[C₈H₁₇O₃P]H* + MoCl₅ → [C₈H₁₇O₃P]MoCl₄* + HCl, where the inhibitor's group is in square brackets", "sort": "an attack at the inhibitor's own O–H", "lengths_at_its_top_Å": {"O–H, parting": 1.14, "H–Cl, forming": 1.59, "Mo–O, forming": 2.5}, "reaction_energy_with_the_by_product_in_the_gas_eV": {"r²SCAN+rVV10": -0.94, "rev-vdW-DF2": 0.23, "optB88-vdW": -0.12, "spread": "1.17 eV (124%)"}, "desorption_barrier_of_the_by_product_eV": {"r²SCAN+rVV10": 0.64, "rev-vdW-DF2": 0.63, "optB88-vdW": 0.75, "spread": "0.12 eV (19%)"}, "vibrations": "estimated", "log10_prefactor_per_second_at_400_C": 10.8}, "other_reactions": [{"equation": "MoCl₅ → MoCl₄* + Cl*", "doubts": ["Some of these results are doubtful; see the notes after them."], "r²SCAN+rVV10": {"reaction_energy_eV": -2.18}, "notes_on_the_results": {"doubts": ["Its saddle wasn't followed down to the reactants and the products.", "Its product is a neutral MoCl₄ with no bond to the face or the layer, which could desorb. That wasn't calculated, so its rate isn't that of anything's staying, and leaves out any escape before that product falls back."]}}], "notes_on_the_results": {"doubts": ["The bound precursor is partly or wholly an ion, with no bond to the face or the layer. Such ions repel, so this binding holds only for about one to a cell, and doesn't show that they would fill the sites. No hybrid checked that transfer of charge, which semilocal functionals tend to overstate."]}}, "Al₂O₃": {"note": "These take the layer as given, though r²SCAN+rVV10 doesn't show it to stay at 250 or 400 or 550 °C.", "cell": "1.11 nm², with 266 atoms in the slab and its layer, 1×1 k-points and a cutoff of 540 eV", "doubts": ["Some of these results are doubtful; see the notes after them."], "whole_molecule": {"held_by": "no bond or hydrogen bond, going by distances", "shortest_distances_Å": {"its Mo to an inhibitor's H": 2.92}, "height_of_its_Mo_above_the_undisturbed_layer's_highest_heavy_atom_Å": 0.5, "bader_charge_of_the_bound_molecule_e": -0.01, "binding_energy_eV": {"r²SCAN+rVV10": -0.58, "rev-vdW-DF2": -0.48, "optB88-vdW": -0.73, "HSE06-D3(BJ)": -0.62, "spread": "0.25 eV (43%)"}, "vibrations": "estimated", "desorption": {"log10_rate_constant_per_second": {"r²SCAN+rVV10": ["at once", "at once", "at once"], "rev-vdW-DF2": ["at once", "at once", "at once"], "optB88-vdW": [11.9, 13.0, "at once"], "HSE06-D3(BJ)": [13.0, "at once", "at once"]}}}, "notes_on_the_results": {"doubts": ["The search met a form of the layer that lies 0.73 eV below the one that it was given, and its energies count from that.", "D3's coefficients for Mo switch near these structures, by a step of about 0.13 eV for each such atom, so HSE06-D3(BJ)'s values are less sure."]}}}, "precursor_on_a_layer_with_one_molecule_missing": {"TiN(100)": {"note": "These take the layer as given, though r²SCAN+rVV10 doesn't show it to stay at 550 °C.", "cell": "1.78 nm², with 400 atoms in the slab and its layer, 2×2 k-points and a cutoff of 540 eV", "doubts": ["Some of these results are doubtful; see the notes after them."], "whole_molecule": {"held_by": "the charge that it has traded with the surface, with no bond or hydrogen bond, going by distances", "shortest_distances_Å": {"its Cl to an inhibitor's H": 2.7}, "height_of_its_Mo_above_the_undisturbed_layer's_highest_heavy_atom_Å": -0.2, "bader_charge_of_the_bound_molecule_e": -0.58, "binding_energy_eV": {"r²SCAN+rVV10": -1.58, "rev-vdW-DF2": -1.25, "optB88-vdW": -1.62, "spread": "0.37 eV (23%)"}, "vibrations": "estimated", "desorption": {"log10_rate_constant_per_second": {"r²SCAN+rVV10": [3.0, 6.1, 8.1], "rev-vdW-DF2": [6.2, 8.6, 10.1], "optB88-vdW": [2.6, 5.8, 7.8], "spread": [3.6, 2.8, 2.3]}}}, "fastest_reaction_by_r²SCAN+rVV10_at_400_C": {"equation": "[C₈H₁₇O₃P]H* + MoCl₅ → [C₈H₁₇O₃P]MoCl₄* + HCl, where the inhibitor's group is in square brackets", "doubts": ["Some of these results are doubtful; see the notes after them."], "sort": "an attack at the inhibitor's own O–H", "lengths_at_its_top_Å": {"O–H, parting": 1.16, "H–Cl, forming": 1.56, "Mo–O, forming": 2.38}, "reaction_energy_with_the_by_product_in_the_gas_eV": {"r²SCAN+rVV10": -0.98, "rev-vdW-DF2": -0.02, "optB88-vdW": -0.4, "spread": "0.96 eV (98%)"}, "desorption_barrier_of_the_by_product_eV": {"r²SCAN+rVV10": 0.48, "rev-vdW-DF2": 0.42, "optB88-vdW": 0.5, "spread": "0.08 eV (17%)"}, "vibrations": "estimated", "log10_prefactor_per_second_at_400_C": 10.8, "notes_on_the_results": {"doubts": ["Its saddle wasn't followed down to the reactants and the products."]}}, "other_reactions": [{"equation": "MoCl₅ → MoCl₄* + Cl*", "doubts": ["Some of these results are doubtful; see the notes after them."], "r²SCAN+rVV10": {"reaction_energy_eV": -2.1}, "notes_on_the_results": {"doubts": ["At 400 °C its product mostly falls back.", "Its saddle wasn't followed down to the reactants and the products.", "Its product is a neutral MoCl₄ with no bond to the face or the layer, which could desorb. That wasn't calculated, so its rate isn't that of anything's staying, and leaves out any escape before that product falls back."]}}], "notes_on_the_results": {"doubts": ["The bound precursor is partly or wholly an ion, with no bond to the face or the layer. Such ions repel, so this binding holds only for about one to a cell, and doesn't show that they would fill the sites. No hybrid checked that transfer of charge, which semilocal functionals tend to overstate."]}}, "Al₂O₃": {"note": "These take the layer as given, though r²SCAN+rVV10 doesn't show it to stay at 250 or 400 or 550 °C.", "cell": "1.11 nm², with 235 atoms in the slab and its layer, 1×1 k-points and a cutoff of 540 eV", "whole_molecule": {"held_by": "no bond or hydrogen bond, going by distances", "shortest_distances_Å": {"its Cl to an inhibitor's H": 2.75}, "height_of_its_Mo_above_the_undisturbed_layer's_highest_heavy_atom_Å": -6.0, "bader_charge_of_the_bound_molecule_e": -0.01, "binding_energy_eV": {"r²SCAN+rVV10": -1.06, "rev-vdW-DF2": -0.91, "optB88-vdW": -1.27, "HSE06-D3(BJ)": -1.11, "spread": "0.36 eV (34%)"}, "vibrations": "estimated", "desorption": {"log10_prefactor_per_second_at_400_C": 16.5, "log10_rate_constant_per_second": {"r²SCAN+rVV10": [7.7, 9.7, 10.9], "rev-vdW-DF2": [9.1, 10.8, 11.8], "optB88-vdW": [5.7, 8.1, 9.6], "HSE06-D3(BJ)": [7.2, 9.3, 10.6], "spread": [3.4, 2.7, 2.2]}}}, "other_reactions": [{"equation": "MoCl₅ → MoCl₄* + Cl*", "doubts": ["Some of these results are doubtful; see the notes after them."], "r²SCAN+rVV10": {"reaction_energy_eV": -1.23}, "notes_on_the_results": {"doubts": ["Its saddle wasn't followed down to the reactants and the products.", "Its product has a MoOCl₄ with no bond to the face or the layer. Whether that would stay wasn't calculated.", "The search met a form of the layer that lies 0.34 eV below the one that it was given, and its energies count from that.", "The search drew one of the face's own O atoms 3.7 Å up in the products, and the energies include that. No barrier to that was calculated.", "Other bonds changed too, or an inhibitor was pushed up, and the energies include that."]}}], "notes_on_the_results": {"doubts": ["The search met a form of the layer that lies 0.34 eV below the one that it was given, and its energies count from that."]}}}, "comparison": {"about": "These are calculated steps on ideal slabs, and no forecast of whether or where a film grows, even where the methods agree. A rule that we built on such steps called 22 of 50 published cases of selective deposition rightly (44%), where always saying “no selectivity” gets 25. What follows comes from the same states as the rates above. The precursor's uptake is how often an empty site gains it for at least a second. Where the bound molecule stays that long, every collision is assumed to count, less any that a calculated saddle before that state turns back. Otherwise it's the collisions times the chance of its likeliest reaction that leaves its central atom there. It has a range where a product can fall back or carry that atom off, or where the whole molecule, if it ignored its neighbours, would fill most sites but leaves within a second, as the further step that uses that state up takes a second or no time. Where r²SCAN+rVV10 has a by-product leave within that second, its calculated exit is the further step, and gives no range. By our own criterion the inhibitor stays where a lone molecule takes the layer's form within 100 s at 100 Pa, and then can't return to the gas within a second. A form that loses an H to a metal, or an acidic one to a bare metallic nitride's N or a metal's adsorbed O (whose hop to the metal is assumed), stays instead unless it's over 0.2 eV uphill in free energy, with that H adsorbed or gone as H₂ at 0.1 Pa, and always where we lack the H's energy. The layer is then taken to be complete, unless heat removes one of its molecules, or takes one over the top of a scission on a metal (other than a β hydrogen's), within a second, which may only thin it, and the precursor then has no rate. Nor has it where a form that wouldn't last crosses such a top, or loses one of two fragments other than H, sooner than it returns to the gas. Otherwise, where no form stays the surface is taken to be clean, though a few molecules may still break there, and where only another form does, whose layer wasn't calculated, the precursor has no rate. A layer is full by our own cut-off on what a further molecule gains, and a missing molecule's site is as it was before the inhibitor came. Further bonds, cross-links and reactions of a molecule's leftover ligands are left out, and only a few sorts of loss were searched. A form that has given off a by-product is assumed not to return, though on a hydroxylated oxide it might, by taking a neighbouring OH's proton.", "the_inhibitor's_fate": {"TiN(100)": {"note": "These leave out a possible way of decomposing, which wasn't searched.", "r²SCAN+rVV10": ["stays", "stays", "thins or decomposes"], "rev-vdW-DF2": ["stays", "stays", "thins or decomposes"], "optB88-vdW": ["stays", "thins or decomposes", "thins or decomposes"]}, "Al₂O₃": {"r²SCAN+rVV10": ["is thinned by heat", "stays in another form", "stays in another form"], "rev-vdW-DF2": ["is thinned by heat", "stays in another form", "stays in another form"], "optB88-vdW": ["is thinned by heat", "stays in another form", "stays in another form"], "HSE06-D3(BJ)": ["is thinned by heat", "stays in another form", "stays in another form"], "ωB97M-V": ["is thinned by heat", "stays in another form", "stays in another form"]}}, "log10_of_the_precursor's_uptake_on_TiN(100)_over_that_on_Al₂O₃": {"without the inhibitor": {"r²SCAN+rVV10": [0.0, 0.0, 0.0], "rev-vdW-DF2": [0.0, 0.0, 0.0], "optB88-vdW": [0.0, 0.0, 0.0], "spread": [0.0, 0.0, 0.0]}}, "at_400_C": {"the inhibitor": "By r²SCAN+rVV10, on TiN(100) the inhibitor stays, and on Al₂O₃ it stays in another form. On TiN(100) heat breaks up a better-held molecule of the layer in very roughly 10^2 s (4 PC₈H₁₈O₃* → P₂C₁₆H₃₄O₅* + PC₈H₁₉O₃* + PC₈H₁₇O₃* + H₂O*, +1.5 eV), though its fragments may rejoin. What that leaves can differ from the calculated gap. On TiN(100) the layer may decompose far sooner than calculated, by a scission that wasn't searched. By optB88-vdW, on TiN(100) it thins or decomposes.", "without the inhibitor": "By r²SCAN+rVV10, on TiN(100) the precursor binds by 6.6 eV and stays, and is assumed to be taken up at every collision, which is an upper limit, as any barrier on its way in is left out. On Al₂O₃ the precursor is taken up by reacting (O–H* + MoCl₅ → O–MoCl₄* + HCl), at about 10^4 s⁻¹. On Al₂O₃ part of that reaction's way has no calculated top, so the rate may be too high. Its calculated uptake is within tenfold on the two by all 3 methods. It's over 1 s⁻¹ on both by all 3 methods."}}, "run_times": {"about": "Measured hours of all the calculations that this pair draws on, most of which other records share. A card is a GPU.", "programs": ["dft", "dft", "PET-MAD-S 1.6.0", "dft-python", "simple-dftd3 1.7"], "r²SCAN+rVV10": {"core_hours": 4510.23}, "rev-vdW-DF2": {"core_hours": 316.52}, "optB88-vdW": {"core_hours": 390.94}, "HSE06-D3(BJ)": {"core_hours": 99.76, "card_hours": 0.08}, "ωB97M-V": {"core_hours": 214.76, "card_hours": 0.04}, "searches, and other runs": {"core_hours": 2010.24, "card_hours": 0.46}}}